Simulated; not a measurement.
{"property": "migration barrier of a dopant or an impurity", "host": "La2O3", "host_structure": "hexagonal", "guest": "Ni", "defect": "interstitial Ni", "charge": 0, "unpaired_electrons": 0, "choice_of_charge": "A rough first look in r²SCAN tried the charges +2, +1 and 0. This one was taken as the lowest of those over part of the gap. It needn't be the stable one at a given Fermi level.", "definition": "The highest point of the lowest path that was found on which the guest can travel without end in at least one direction, counted from the defect's lowest form (a form is a relaxed local minimum), at a fixed charge and spin. As for diffusion in equilibrium, the path needn't pass through that form, though a guest that starts there has to get out of it first. The guest may take a host atom's site while that atom stays beside it (within 3.3 Å for the lowest form, unless the path has a lower one, and about 4.7 Å on the way, or 0.3 Å more in the larger cell). It leaves out the energy to form the defect, and any trapping at others.", "method": "Plane-wave PAW DFT in our DFT code, on the host's r²SCAN lattice, with the supercell fixed and all atoms free. Forms were relaxed from many starts and joined by climbing-image elastic bands, in r²SCAN at 420 eV, in 90 sites with one mean-value k-point. The search then went on from its low forms and hops in 240 sites with the Γ point. In all it took 115 relaxations and 84 bands in r²SCAN. r²SCAN's barrier is from single points on the deciding structures, at 520 eV with one mean-value k-point. HSE06's adds to each of those the change from r²SCAN to HSE06 in the 90-site cell, where both relaxed the forms and the bands. HSE06 had no search of its own. The barrier has no spin polarisation. Single points at 420 eV, with the searches' k-points, then tested the lowest form and the highest saddle against r²SCAN's triplet and, if that lay under 2.5 eV above, against a start with opposite spins. Warnings about magnetism can come from those. There is no zero-point, thermal, spin–orbit or added dispersion term.", "known_errors": "Against measured barriers of interstitials, r²SCAN missed 13 in covalent semiconductors, mostly silicon, by 0.11 eV on average (at worst 0.75 too low); 5 of H, Li and He in TiO₂, SnO₂ and In₂O₃ by 0.42 eV on average (at worst 1.15 too low); and 10 loosely measured ones, most in nitrides, by 0.43 eV on average (at worst 1.15 too low). HSE06 did about as well. None was of a halogen or in HfO₂, ZrO₂ or Al₂O₃, and a measured barrier can include trapping or be along a harder direction. The search can miss a lower form or path. A second one, with other random starts and twice the effort, moved 3 of 97 barriers by over 0.1 eV. VASP, on the same structures, came within 0.02 eV of 18 r²SCAN barriers of closed-shell defects in hosts with a gap, on average, and 0.11 at worst.", "migration_barrier_eV": {"r2SCAN": 0.67, "HSE06": 0.82}, "r2SCAN_barrier_is_for_travel": "within the (0 0 1) plane", "directions": {"about": "These are r²SCAN's as relaxed, and those by extent count from form A. Directions and planes are in the conventional cell, and stand for their equivalents, which together may span more dimensions than one path does. All but the lowest had a lighter search, and so are upper bounds.", "r2SCAN_barriers_by_extent_of_travel_eV": {"within the (0 0 1) plane": 0.67, "in all three dimensions": 0.98}}, "path": {"about": "Structures and energies here are r²SCAN's as relaxed, before the final single points, and energies count from form A. A letter stands for all of a form's copies by symmetry, and a hop may be taken either way. Up to five of the lowest forms are listed, with those on the path. Other atoms than those named may lie well off their sites.", "forms": {"A": {"r2SCAN_energy_eV": 0.0, "is": "Ni between the sites. Nearest to the guest are 2 O at 1.77 to 1.89 Å."}, "B": {"r2SCAN_energy_eV": 0.4, "is": "Ni between the sites. Nearest to the guest are 2 O at 1.83 to 1.85 Å."}, "C": {"r2SCAN_energy_eV": 0.48, "is": "Ni between the sites. Nearest to the guest are 3 O at 1.93 to 2.12 Å and 1 La at 2.38 Å."}, "D": {"r2SCAN_energy_eV": 0.76, "is": "Ni between the sites. Nearest to the guest are 3 O at 2.08 Å."}}, "hops": [{"hop": 1, "between": ["B", "C"], "largest_moves": "Ni by 1.2 Å and O by 1.1 Å", "r2SCAN_energies_along_it_eV": [0.4, 0.41, 0.43, 0.67, 0.55, 0.48], "is_the_highest": true}, {"hop": 2, "between": ["B", "B"], "largest_moves": "O by 0.6 Å, O by 0.6 Å and Ni by 0.5 Å", "r2SCAN_energies_along_it_eV": [0.4, 0.41, 0.41, 0.41, 0.4]}], "a_sequence_of_hops_that_repeats": [1, 1, 2], "at_the_highest_saddle": "Nearest to the guest are 2 O at 1.90 to 1.91 Å and 1 O at 2.28 Å.", "r2SCAN_top_of_the_lowest_path_found_that_passes_through_A_as_relaxed_eV": 0.98}, "r2SCAN_as_relaxed_by_sites_in_the_supercell_eV": {"90": 0.62, "240": 0.67, "90, for the larger cell's form and saddle": 0.62}, "structures": {"about": "The cells are the host's r²SCAN ones. The atoms are those within 4.5 Å of the guest, in Å from it, as r²SCAN relaxed them. The saddle needn't lie beside the lowest form.", "space_group": "P-3m1 (164)", "conventional_cell_ang": [[3.936, 0.0, 0.0], [-1.968, 3.408, 0.0], [0.0, 0.0, 6.124]], "supercell_ang": [[15.743, 0.0, 0.0], [-7.872, 13.634, 0.0], [0.0, 0.0, 18.372]], "lowest_form": ["Ni 0.00 0.00 0.00", "O 1.22 0.71 1.07", "O -1.16 -0.67 -1.33", "La 0.86 -2.17 -0.85", "La -1.45 1.83 -0.85", "La -1.27 -0.73 2.34", "O 2.71 -0.76 -1.42", "O 0.69 2.73 -1.42", "La 2.69 1.55 -0.78", "O -1.22 -3.15 0.74", "O -3.34 0.52 0.74", "O -1.23 1.56 2.94", "O 0.73 -1.85 2.94", "La 2.73 -0.67 2.34", "La 0.79 2.70 2.34", "La -3.17 -1.83 -0.72", "O 0.74 -1.96 -3.24", "O -1.32 1.62 -3.24", "La -1.20 -0.69 -3.83", "O 2.67 -3.10 0.68", "O -1.36 3.86 0.68", "O 2.78 1.60 3.09", "O 2.67 1.54 -3.23"], "highest_saddle": ["Ni 0.00 0.00 0.00", "O 0.82 0.07 -1.71", "O -0.99 1.22 1.07", "O 0.90 -1.89 0.91", "La 1.00 0.22 2.23", "La -1.24 1.46 -1.70", "La 0.92 -2.26 -1.55", "O -3.08 0.24 -0.81", "O 2.79 1.27 1.06", "La 2.84 1.32 -1.38", "La -3.03 0.18 1.65", "O -1.08 -3.25 -0.79", "O -1.41 -1.13 -3.11", "O -1.10 -1.04 3.28", "La -1.04 -3.14 1.64", "O -3.06 -2.08 1.02", "O -1.14 3.59 -0.76", "La -3.05 -2.07 -1.43", "La -1.08 3.55 1.67", "O 0.84 2.73 -2.98", "O 0.91 2.53 3.24", "O 2.86 -3.28 -0.75", "La 0.84 0.15 -4.34", "O 2.92 -1.01 3.21", "O 3.08 -1.14 -3.01"]}, "warnings_in_any_run_including_those_set_aside": {"cutoff_below_recommended": "The cutoff of 420 eV is below the recommended 500 eV.", "changed_orbitals": "An atom's p, d or f electrons moved to other orbitals or atoms between two SCF runs.", "neb_end_point": "The first end point is at least 0.378 eV higher than another geometry on the same side of the energy maximum, so the barrier from this end point is underestimated.", "neb_electronic_states": "The barrier may be based on energies from two different electronic states.", "lost_moment": "An atom or the cell lost its initial magnetic moment."}, "run_times": ["a first look at one charge, with several r²SCAN relaxations side by side, in our DFT code (91 atoms): 861 s on 16 vCPUs (AMD EPYC).", "a stretch of the search, which is many r²SCAN relaxations and elastic bands, in our DFT code, 5 runs (91 to 241 atoms): 336 to 6,814 s each on 16 vCPUs (AMD EPYC).", "r²SCAN single point, in our DFT code, 2 runs (91 atoms): 45 to 47 s each on 16 vCPUs (AMD EPYC).", "r²SCAN single point, at the higher cutoff and on the finer mesh, in our DFT code, 2 runs (241 atoms): 136 to 175 s each on 16 vCPUs (AMD EPYC).", "relaxations in r²SCAN and then in HSE06, in our DFT code (91 atoms): 128 s on 16 vCPUs (AMD EPYC).", "elastic bands in r²SCAN and then in HSE06, with their ends' relaxations, in our DFT code (91 atoms): 1,026 s on 16 vCPUs (AMD EPYC).", "HSE06 single point, in our DFT code (91 atoms): 128 s on 16 vCPUs (AMD EPYC).", "r²SCAN single points that test a closed shell against spin-polarised states, in our DFT code (241 atoms): 482 s on 16 vCPUs (AMD EPYC).", "r²SCAN and HSE06 single points that test a closed shell against spin-polarised states, in our DFT code, 2 runs (91 atoms): 352 to 384 s each on 16 vCPUs (AMD EPYC)."]}